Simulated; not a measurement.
{"formula": "MnTiO4", "space_group": "I-4m2", "property": "Bader charges", "method": {"name": "r²SCAN+U (U = 1.7 eV on Mn and 1.4 eV on Ti), with Bader's analysis of the density", "program": "our DFT code", "known_error": "In our tests on over 100 crystals, our DFT code's and VASP's mean charges of an element differed by 0.01 e in the median, and by about 0.3 e at most, in perchlorates, where our DFT code's match a calculation with all the electrons."}, "notes": ["A Bader charge is not an oxidation state: in a salt it's usually smaller, and in an alloy it also counts how the atoms share the space.", "Our own script averages the atoms' charges, and gives any maximum of the density on a bond between two like atoms of a non-metal or metalloid to those atoms.", "The remaining notes are on the crystal's structure and ground state.", "In our tests on oxides, the gap in r²SCAN with a U missed measured ones by 0.5 eV on average, and was about as often too wide as too narrow.", "r²SCAN+U can choose the wrong magnetic order, or give one to a crystal that really has none."], "structure": {"cell": {"a": 3.741, "c": 9.356}, "sites": [["Mn", "2a", 0, 0, 0], ["Ti", "2c", 0, 0.5, 0.25], ["O", "4e", 0, 0, 0.2013], ["O", "4f", 0, 0.5, 0.038]], "relaxed_in": "r²SCAN+U (U = 1.7 eV on Mn and 1.4 eV on Ti)", "starting_structure": "a calculated one from the Alexandria database"}, "values": {"mean_charges_e": {"Mn": 2.06, "Ti": 2.41, "O": -1.12}, "mean_basin_volumes_Å3": {"Mn": 6.7, "Ti": 6.8, "O": 13.0}}, "ground_state": {"method": "r²SCAN+U", "program": "our DFT code", "energy_above_hull_meV_per_atom": 58, "magnetic_order": "ferromagnetic"}, "notes_on_the_results": {"notes": ["The remaining notes are on the crystal's structure and ground state.", "Another structure of this formula, one from Alexandria in space group P2_1/c, lies 39 meV per atom below the crystal."]}, "run_times": {"this_property": ["Our DFT code, r²SCAN+U single point with Bader charges (6 atoms, 576 k-points, spin-polarised): 29 s on 4 vCPUs (AMD EPYC)."]}}